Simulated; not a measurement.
{"formula": "Ni3RhAl4", "space_group": "P4/mmm", "property": "relaxed structure and formation energy", "method": {"name": "r²SCAN", "program": "dft", "known_error": "On alloys and other crystals with few anions or none in our tests, it missed measured formation enthalpies by 0.05 eV per atom and volumes by 1.5% on average. Its competing phases and elements may have used one too. Put on one zero, their energies agreed within 0.13 meV per atom in nine of ten, but about one magnetic run in fifty ended in another state."}, "notes": ["A learned potential took the relaxation's first steps, and DFT finished it. No distortion of lower symmetry was looked for, except any that an order of spins or orbitals brings, so the crystal may be unstable against one.", "The hull is built from a list of measured and predicted phases of these elements, in the same method. Most of those were relaxed by a learned potential and then loosely by DFT, which in a few left the potential's cell as it was.", "In our tests the cohesive energies of 22 transition metals missed by 0.4 eV per atom on average, and a compound carries its elements' errors in proportion.", "The states at the Fermi level are averaged over about 0.1 eV.", "A label such as Ni1 counts that element's sites, in the structure's order.", "The formation energy is relative to ferromagnetic fcc Ni, fcc Rh and fcc Al.", "Our list of phases has no other structure of this formula, so none was compared."], "structure": {"cell": {"a": 2.901, "c": 11.532}, "sites": [["Ni", "1a", 0, 0, 0], ["Ni", "2g", 0, 0, 0.2456], ["Rh", "1b", 0, 0, 0.5], ["Al", "2h", 0.5, 0.5, 0.1223], ["Al", "2h", 0.5, 0.5, 0.3668]], "relaxed_in": "r²SCAN", "before_relaxation": {"source": "a calculated one from the Alexandria database", "space_group": "P4/mmm", "cell": {"a": 2.942, "c": 11.541}, "sites": [["Ni", "1a", 0, 0, 0], ["Ni", "2g", 0, 0, 0.2451], ["Rh", "1b", 0, 0, 0.5], ["Al", "2h", 0.5, 0.5, 0.1219], ["Al", "2h", 0.5, 0.5, 0.3661]]}}, "values": {"formation_energy_eV_per_atom": -0.787, "energy_above_hull_meV_per_atom": 12, "cohesive_energy_eV_per_atom": 5.01, "band_gap_eV": 0.0, "states_at_fermi_level_per_eV_per_atom": 0.33, "unenhanced_sommerfeld_coefficient_mJ_per_K2_per_mol_of_atoms": 0.78, "density_g_per_cm3": 6.62, "volume_Å3_per_atom": 12.13, "magnetic_order": "none", "dimensions_of_bonding": 3, "is_polar": false, "nearest_neighbours_Å": {"Ni–Al": 2.48, "Rh–Al": 2.56}, "neighbours": {"Ni1": "8 Al at 2.49 Å and 6 Ni (2 at 2.83 and 4 at 2.90 Å)", "Ni2": "8 Al (4 at 2.48 and 4 at 2.50 Å), 5 Ni (1 at 2.83 and 4 at 2.90 Å) and 1 Rh at 2.93 Å", "Rh": "8 Al at 2.56 Å, 4 Rh at 2.90 Å and 2 Ni at 2.93 Å", "Al1": "8 Ni (4 at 2.49 and 4 at 2.50 Å) and 6 Al (2 at 2.82 and 4 at 2.90 Å)", "Al2": "4 Ni at 2.48 Å, 4 Rh at 2.56 Å and 5 Al (1 at 2.82 and 4 at 2.90 Å)"}, "lowest_mixture_of_other_formulas": [{"formula": "NiAl", "space_group": "Pm-3m", "share_of_atoms": 0.75, "formation_energy_eV_per_atom": -0.676, "structure_is_from": "the Materials Project"}, {"formula": "RhAl", "space_group": "Pm-3m", "share_of_atoms": 0.25, "formation_energy_eV_per_atom": -1.167, "structure_is_from": "the Materials Project"}], "energy_above_that_mixture_meV_per_atom": 12}, "notes_on_the_results": {"notes": ["The relaxed crystal is itself among the listed phases, one from Alexandria.", "No lower state came from starting with parallel spins."]}, "run_times": {"relaxation_and_ground_state": ["The learned potential PET-OMat, first guess at the structure, which DFT may not use (8 atoms): 6 s on 4 vCPUs (AMD EPYC).", "r²SCAN single point, 5 runs (8 atoms): from 4 s (324 k-points, light settings) to 14 s (98 k-points, spin-polarised) on 4 vCPUs (AMD EPYC), summing to 37 s.", "r²SCAN relaxation, 2 runs (8 atoms): 13 s (392 k-points, 5 steps) and 20 s (864 k-points, 4 steps) on 4 vCPUs (Intel Xeon).", "r²SCAN single point with band energies (8 atoms, 484 k-points, bands at 207 k-points): 10 s on 4 vCPUs (AMD EPYC).", "Together these used 5.7 vCPU-minutes."]}}